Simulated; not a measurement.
{"series": "β-hydride elimination, as the crystal changes (reaction: AsHC(CH₃)₃* → AsH₂* + CH₂C(CH₃)₂(g); face: (001)-2×1; cover of the other sites: H; site: the two atoms of one dimer; other atom's group: H)", "what_changes": "the crystal", "about": "These values are gathered from the members' own records, and the series may have further members that aren't given here. A pair of members is compared in the methods that have both. The methods disagree on it if two put it in opposite orders, each by more than any stated margin, and it's otherwise too close to tell if one is within that margin. Signs are counted likewise. A percentage is null where the mean size is within the margin. Agreement between methods doesn't show that they're right.", "quantities": [{"quantity": "the largest rise on the whole way from the reactants to the products, any desorption included, in eV", "methods_and_checks": ["Plane-wave PAW DFT on slabs in the DFT code, with no zero-point terms. A learned potential proposed the structures, r²SCAN+rVV10 converged them, and any other method is a single point on those. Too few measurements were found to check this sort of step. Against 2 barriers to ethylene's leaving from ethyl groups on Si(001), with and without Ge, with zero-point terms added and the lowest of our mechanisms for each, r²SCAN+rVV10 was off by 0.06 eV on average (3% of their mean size), and too high in 1. On the same structures the error was 0.17 eV (9%) in HSE06-D3(BJ), 0.16 eV (8%) in rev-vdW-DF2, 0.59 eV (31%) in RPBE. Both references rest on desorption peaks with an assumed prefactor, and are uncertain by about 15%. RPBE has no dispersion term, so can put a state that dispersion binds, as it does a large adsorbed molecule, far too high. The methods' agreement is therefore also counted without it. A value “on a cluster” is a hybrid's on the slab, corrected to the named method on a cluster that is cut from it, and so isn't independent of that hybrid's."], "members": [{"member": "Ge, at the two atoms of one dimer (Ge–AsHC(CH₃)₃ and Ge–H)", "note": "Its own record lists a doubt. One of its bonds parts where no saddle was located, so its value may be too low. Its saddle is very loose, or another motion's. The program warned of one of its states in rev-vdW-DF2 and RPBE.", "r²SCAN+rVV10": 2.18, "HSE06-D3(BJ)": 2.3, "rev-vdW-DF2": 2.24, "RPBE": 1.76}, {"member": "Si, at the two atoms of one dimer (Si–AsHC(CH₃)₃ and Si–H)", "note": "Its own record lists a doubt. Its saddle is very loose, or another motion's. The program warned of one of its states in rev-vdW-DF2 and RPBE.", "r²SCAN+rVV10": 2.15, "HSE06-D3(BJ)": 2.26, "rev-vdW-DF2": 2.22, "RPBE": 1.68}], "agreement": {"margin": 0.03, "all methods but RPBE": {"on_each_member's_sign": {"agree": 2, "disagree": 0}, "on_each_pair's_order": {"agree": 0, "disagree": 0, "too_close_to_tell": 1}}, "all methods": {"on_each_member's_sign": {"agree": 2, "disagree": 0}, "on_each_pair's_order": {"agree": 0, "disagree": 0, "too_close_to_tell": 1}}, "HSE06-D3(BJ) against r²SCAN+rVV10": {"on_each_member's_sign": {"agree": 2, "disagree": 0}, "on_each_pair's_order": {"agree": 0, "disagree": 0, "too_close_to_tell": 1}, "mean_difference": 0.115, "mean_absolute_difference_as_percent_of_the_mean_size": 5.3, "mean_absolute_difference_in_changes_between_members_as_percent_of_their_mean_size": 33.3}, "rev-vdW-DF2 against r²SCAN+rVV10": {"on_each_member's_sign": {"agree": 2, "disagree": 0}, "on_each_pair's_order": {"agree": 0, "disagree": 0, "too_close_to_tell": 1}, "mean_difference": 0.065, "mean_absolute_difference_as_percent_of_the_mean_size": 3.0, "mean_absolute_difference_in_changes_between_members_as_percent_of_their_mean_size": 33.3}, "RPBE against r²SCAN+rVV10": {"on_each_member's_sign": {"agree": 2, "disagree": 0}, "on_each_pair's_order": {"agree": 0, "disagree": 0, "too_close_to_tell": 1}, "mean_difference": -0.445, "mean_absolute_difference_as_percent_of_the_mean_size": 20.6, "mean_absolute_difference_in_changes_between_members_as_percent_of_their_mean_size": 166.7}}}, {"quantity": "the reaction energy, in eV", "methods_and_checks": ["Plane-wave PAW DFT on slabs in the DFT code, with no zero-point terms. A learned potential proposed the structures, r²SCAN+rVV10 converged them, and any other method is a single point on those. Too few measurements were found to check this sort of step. Against 2 barriers to ethylene's leaving from ethyl groups on Si(001), with and without Ge, with zero-point terms added and the lowest of our mechanisms for each, r²SCAN+rVV10 was off by 0.06 eV on average (3% of their mean size), and too high in 1. On the same structures the error was 0.17 eV (9%) in HSE06-D3(BJ), 0.16 eV (8%) in rev-vdW-DF2, 0.59 eV (31%) in RPBE. Both references rest on desorption peaks with an assumed prefactor, and are uncertain by about 15%. RPBE has no dispersion term, so can put a state that dispersion binds, as it does a large adsorbed molecule, far too high. The methods' agreement is therefore also counted without it. A value “on a cluster” is a hybrid's on the slab, corrected to the named method on a cluster that is cut from it, and so isn't independent of that hybrid's."], "members": [{"member": "Ge, at the two atoms of one dimer (Ge–AsHC(CH₃)₃ and Ge–H)", "note": "Its own record lists a doubt.", "r²SCAN+rVV10": 1.2, "CCSD(T) on a cluster": 1.22, "HSE06-D3(BJ)": 1.27, "rev-vdW-DF2": 1.08, "RPBE": 0.26, "ωB97M-V on a cluster": 1.2}, {"member": "Si, at the two atoms of one dimer (Si–AsHC(CH₃)₃ and Si–H)", "note": "Its own record lists a doubt.", "r²SCAN+rVV10": 1.14, "CCSD(T) on a cluster": 1.14, "HSE06-D3(BJ)": 1.21, "rev-vdW-DF2": 1.05, "RPBE": 0.2, "ωB97M-V on a cluster": 1.13}], "agreement": {"margin": 0.03, "all methods but CCSD(T) on a cluster and RPBE and ωB97M-V on a cluster": {"on_each_member's_sign": {"agree": 2, "disagree": 0}, "on_each_pair's_order": {"agree": 0, "disagree": 0, "too_close_to_tell": 1}}, "all methods": {"on_each_member's_sign": {"agree": 2, "disagree": 0}, "on_each_pair's_order": {"agree": 0, "disagree": 0, "too_close_to_tell": 1}}, "HSE06-D3(BJ) against r²SCAN+rVV10": {"on_each_member's_sign": {"agree": 2, "disagree": 0}, "on_each_pair's_order": {"agree": 1, "disagree": 0}, "mean_difference": 0.07, "mean_absolute_difference_as_percent_of_the_mean_size": 6.0, "mean_absolute_difference_in_changes_between_members_as_percent_of_their_mean_size": 0.0}, "rev-vdW-DF2 against r²SCAN+rVV10": {"on_each_member's_sign": {"agree": 2, "disagree": 0}, "on_each_pair's_order": {"agree": 0, "disagree": 0, "too_close_to_tell": 1}, "mean_difference": -0.105, "mean_absolute_difference_as_percent_of_the_mean_size": 9.0, "mean_absolute_difference_in_changes_between_members_as_percent_of_their_mean_size": 50.0}, "CCSD(T) on a cluster against r²SCAN+rVV10": {"on_each_member's_sign": {"agree": 2, "disagree": 0}, "on_each_pair's_order": {"agree": 1, "disagree": 0}, "mean_difference": 0.01, "mean_absolute_difference_as_percent_of_the_mean_size": 0.9, "mean_absolute_difference_in_changes_between_members_as_percent_of_their_mean_size": 33.3}, "RPBE against r²SCAN+rVV10": {"on_each_member's_sign": {"agree": 2, "disagree": 0}, "on_each_pair's_order": {"agree": 1, "disagree": 0}, "mean_difference": -0.94, "mean_absolute_difference_as_percent_of_the_mean_size": 80.3, "mean_absolute_difference_in_changes_between_members_as_percent_of_their_mean_size": 0.0}, "ωB97M-V on a cluster against r²SCAN+rVV10": {"on_each_member's_sign": {"agree": 2, "disagree": 0}, "on_each_pair's_order": {"agree": 1, "disagree": 0}, "mean_difference": -0.005, "mean_absolute_difference_as_percent_of_the_mean_size": 0.4, "mean_absolute_difference_in_changes_between_members_as_percent_of_their_mean_size": 16.7}}}]}